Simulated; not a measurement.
{"formula": "AuSn", "space_group": "P6_3/mmc", "property": "dilute substitutional solute", "of": {"solute": "Ru"}, "method": {"name": "r²SCAN supercell, relaxed in a fixed cell and corrected for its strain", "program": "dft", "known_error": "In pure non-magnetic metals, plain r²SCAN missed 22 measured heats of solution by 0.13 eV on average and up to 0.5, 32 changes of volume by 0.6 Å³ and up to 3.8, with transition metals' the worst, and 18 bindings with a vacancy by 0.07 eV and up to 0.2, and all three heats at saturation were 0.3 to 0.7 eV too high; no compound was checked."}, "notes": ["One atom of Ru took the place of one of Au or Sn in a supercell of 48 atoms that repeats every 10.4 Å, and the atoms were relaxed in the fixed cell. Each of two unlike sites was calculated.", "No site between the atoms was calculated. Each relaxation kept its starting symmetry, so a lower form with less would have been missed. Zero-point motion and the entropy of vibrations are left out.", "The values leave out spin–orbit coupling."], "values": {"replaces": "Au", "heat_of_solution_from_its_element_eV": 0.01, "chemical_potential_of_the_replaced_atom_for_that_heat_from_its_element_eV": -0.21, "heat_of_solution_at_saturation_eV": 0.21, "change_of_volume_Å3_per_solute_atom": -11.3}, "structure": {"cell": {"a": 4.355, "c": 5.602}, "sites": [["Au", "2a", 0, 0, 0], ["Sn", "2c", "1/3", "2/3", 0.25]], "relaxed_in": "r²SCAN", "starting_structure": "a measured one from the Crystallography Open Database"}, "ground_state": {"method": "r²SCAN", "program": "dft", "energy_above_hull_meV_per_atom": 0, "magnetic_order": "none"}, "notes_on_the_results": {"notes": ["Its heat of solution on Au is 0.01 eV, counted from hcp Ru (space group P6_3/mmc). That is for the growth of the host that favours the solute most, with a chemical potential, counted from the element at 0 K, of −0.21 eV for Au, in equilibrium with solid Au₂Sn₃ from our own calculations. It would be 2.18 eV on Sn, in the growth that favours each. At saturation the heat on Au is 0.21 eV, with chemical potentials, counted from the elements at 0 K, of 0.00 eV for Ru and −0.01 eV for Au, in equilibrium with elemental Ru and solid Ru₂Sn₃ from the Materials Project. The higher that is, the less dissolves.", "Relaxing moves the nearest atoms: 2 Au by 0.01 Å outwards on average; 6 Sn by 0.16 Å inwards on average. By the cell's stress and the host's bulk modulus, each atom of Ru would shrink the crystal by 11.3 Å³, or 49% of a mean atom's volume. For the fixed cell's strain, 0.02 eV has been taken off its energy there. The Ru has next to no moment."]}, "run_times": {"this_property": ["Choice of a supercell: 3 s on 16 vCPUs (Intel Xeon).", "r²SCAN single point, 3 runs (4 atoms, 1,536 k-points): 12 to 15 s each on 4 vCPUs (AMD EPYC), summing to 41 s.", "r²SCAN single point, 4 runs (48 atoms): from 46 s (3×3×3 k-mesh, spin-polarised) to 2.4 min (128 k-points, spin-polarised) on 16 vCPUs (AMD EPYC), summing to 5.5 min.", "r²SCAN relaxation in a fixed cell, 5 runs (48 atoms, 3×3×3 k-mesh): from 28 s (4 steps) to 1.8 min (spin-polarised, 4 steps) on 16 vCPUs (AMD EPYC), summing to 5.1 min.", "Together these used 2.9 vCPU-hours.", "Its runs, timed or not, include those on the perfect crystal, but not any shared ones behind its elements' energies and its competing phases."]}}